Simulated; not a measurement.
{"formula": "SrRuO3", "space_group": "R-3c", "property": "Mössbauer parameters", "of": {"nucleus": "99Ru"}, "method": {"name": "r²SCAN", "program": "dft", "known_error": "In our tests its isomer shifts missed 11 measured ones by 0.06 mm/s on average, of a range of 1.9."}, "notes": ["The parameters are for atoms at rest. Velocities are for the γ ray of 89.4 keV. The coupling is eQVzz, for the excited level's tabulated quadrupole moment Q of +231 mb (Stone, IAEA, INDC(NDS)-0833, 2021).", "The hyperfine field rests on the calculated magnetic order, leaves out its orbital and dipolar parts, which can be as large, and isn't given as a value. In our tests on two oxides, with parallel spins, it was 0.9 and 2.9 times the measured one.", "The isomer shift is against Ru metal, from the density at the nucleus by a straight line that is fitted to the measured shifts of 11 sites. Four of those are complex ions, which we calculated in salts of our own choice. We haven't compared this nucleus's calculated couplings with measured ones.", "The gradients are those of the magnetic state, whose order, uneven filling of the orbitals or slight distortion can give a site a gradient or an asymmetry that the structure's symmetry forbids.", "The gradient at Ru depends on how its open d shell is filled, which spin–orbit coupling, left out here, can change. In our tests on four salts of Fe with nearly degenerate d orbitals, the splittings were mostly 1.6 to 3 times too large.", "The remaining notes are on the crystal's structure and ground state.", "Without a U, r²SCAN can turn an insulating oxide or halide with moments into a metal.", "r²SCAN can give a metal moments that are too large, or that the real one lacks, and can choose the wrong order."], "caution": "Some of these results are doubtful; see the notes after them.", "structure": {"cell": {"a": 5.598, "c": 13.414}, "sites": [["Sr", "6a", 0, 0, 0.25], ["Ru", "6b", 0, 0, 0], ["O", "18e", 0.447, 0, 0.25]], "relaxed_in": "r²SCAN", "starting_structure": "a calculated one from the Open Quantum Materials Database"}, "values": {"sites": {"Ru": {"isomer_shift_mm_per_s": -0.33, "quadrupole_coupling_mm_per_s": -0.07, "Vzz_1e21_V_per_m2": -0.88, "asymmetry": 0, "Vzz_axis": "along c", "contact_hyperfine_field_T": null}}}, "ground_state": {"method": "r²SCAN", "program": "dft", "energy_above_hull_meV_per_atom": 0, "magnetic_order": "ferromagnetic"}, "notes_on_the_results": {"notes": ["At Ru, a coarser mesh of k-points changes the quadrupole coupling by 0.01 mm/s.", "At Ru the calculation gives a contact hyperfine field of −32.1 T, counted as positive along the crystal's net spin moment.", "By Löwdin's projections, Ru's d orbitals hold 6.25 electrons, and dxy + dx²−y² − (dxz + dyz)/2 − dz² is −0.07, with z along the axis of Vzz. These counts move charge from anions to cations, so they compare only between sites with like neighbours, and to about 0.03 electron. A positive imbalance makes Vzz more positive, but uneven p orbitals, which aren't counted, often outweigh it.", "The remaining notes are on the crystal's structure and ground state.", "The Ru ions lie on a symmetry axis and, by a rough count from the net moment, may have their d level partly filled, and no run started from a Jahn–Teller distortion that alternates from ion to ion. So r²SCAN could have missed a gap that needs such a distortion, or an order of the orbitals or charges.", "The ground state leaves out spin–orbit coupling, which is strong on Ru, and can change or remove the moments, and with them the order and any gap."]}, "run_times": {"this_property": ["r²SCAN single point with electric field gradients, 2 runs (10 atoms, spin-polarised): 24 s (12×12×12 k-mesh) and 30 s (15×15×15 k-mesh) on 16 vCPUs (AMD EPYC).", "r²SCAN single point (10 atoms, 9×9×9 k-mesh, spin-polarised): 17 s on 16 vCPUs (AMD EPYC).", "Together these used 19 vCPU-minutes."]}}